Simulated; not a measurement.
{"step": "MoO2I2* + H* → MoO2I* + HI*", "covered_by": "H*, 12 in the cell, or 10.8 a nm²", "face": "Mo(321)", "about": "Part of a network of reactions for the thermal atomic layer deposition of Mo on itself. The slab was cut from the crystal at rev-vdW-DF2's lattice (a = 3.149 Å), and is 8.2 Å thick, with its lowest 45% of atoms held. It has narrow (110) terraces, between close-packed steps. In rev-vdW-DF2's tests of this slab with Cl, CO and an adatom, a finer k-mesh than the energies' moved an energy of adsorption by up to 0.02 eV (0.9%), a wider cell (where the site was the same) by 0.010 eV (0.5%), and more held layers by 0.007 eV (0.4%), where the percentages are of those energies' mean size.", "method": "Plane-wave PAW DFT in our DFT code. rev-vdW-DF2 made the structures and vibrations, from starts that learned potentials proposed, and r²SCAN+rVV10, optB88-vdW and RPBE are single points on those structures. optB88-vdW is close kin to rev-vdW-DF2, so their agreement shows little. RPBE has no dispersion, so it binds large fragments too weakly, to the slab and to each other. A star marks what is adsorbed. Energies are electronic, with no zero-point energy unless they say so. PET-MAD ran with D3 dispersion. The slab is Mo66, with its lowest 30 atoms held, in a cell of 1.11 nm² by 25 Å, with a dipole correction. Its k-mesh is 2×2 shifted for structures and 3×3 for energies, which are extrapolated from a Gaussian smearing of 0.2 eV. Each energy had a search for lower electronic states. rev-vdW-DF2's also tested for a magnet, and the other methods have spin only where it found one. In a bond or a structure the slab's atoms are marked (s) and the layer's (l), and z is from the slab's highest atom under the layer alone. Atoms count as bonded within 1.22 times the sum of their covalent radii plus 0.1 Å, and hollows of different stacking aren't told apart. Wavenumbers are with the slab held still, so by the reduced mass the stretch of a bond to one of its atoms is too low, by up to about half where that atom is much the lighter. The layer is held still too, so the stretch of a heavy atom's bond to one of its light atoms can be several times too low. The layer's copies are spectators, and whatever the equation names is added to them. Every structure has that same count, which stay whole on the slab but are arranged anew, and its energy is taken against the layer alone, as its own search arranged it, which needn't be the lowest way. What is added can squeeze the spectators into the rest of a small cell, which can cost more than on a wide face at this coverage. Only a metal atom that is added, bare or in a complex, may bond to spectators, and not if one of its ligands is their like. Any other bond to one counts as another species, and so as another step. Whether such a layer would form, or last at a process's temperature, isn't tested here. Each reactant and product is at its lowest found, in a cell of its own with the whole layer. But MoO2I2* was sought by landing the free molecule, so a lower form may lie behind a barrier. A path may pass through such a form, and the values still count from the given one.", "the_layer_alone_in_rev-vdW-DF2": {"copies_by_their_bonds": {"H to 3 Mo": 6, "H to 2 Mo": 6}}, "search": "The learned potential PET-MAD began 36 scans and 80 guesses with the bonds half made, and refined the lowest. DFT tried 3 of its lowest paths, and a lower one may exist. Moves between sites, of the spectators too, are taken to be faster than the step.", "known_errors": ["Against 15 barriers of small molecules on Ru, Rh, Ir and NiAl, derived from measurements (three are those of functionals that match molecular beams, one of them RPBE), the mean absolute error was 0.41 eV (46% of the mean size) in rev-vdW-DF2, 0.50 (55%) in r²SCAN+rVV10, 0.35 (39%) in optB88-vdW and 0.16 (18%) in RPBE. On average rev-vdW-DF2 put the 7 from the gas 0.56 eV (77%) too low, the 5 splittings on the surface 0.29 eV (31%) too low and the 3 recombinations 0.28 eV (22%) too high. In rev-vdW-DF2, 29 differences between them of over 0.2 eV (0.87 on average) were 58% off, and 86% had the right sign. So rev-vdW-DF2 missed our pass mark (0.2 eV and 25%, with differences under 50% off and 85% right in sign). RPBE met it. Trends between faces are barely tested. No measured case had a halogen, a precursor or a large ligand, or was on Mo or a silicide.", "In all 26 whole reactions that were checked against tabulated enthalpies (of metal halides, carbonyls and RuO₄), all four methods put the way from the gaseous precursor to the film too far uphill, by a mean 1.6 to 1.9 eV a molecule (47% to 57% of the mean size). Their spread doesn't show this error, and how it's shared among the steps is unknown.", "That check is of clean faces. Among spectators only two values were checked, water's binding among O on Ru and CO's barrier to burning among O on Rh (with 0.44 of a layer, against the measured 0.5), and the mean absolute error was 0.18 eV (20% of the mean size) in rev-vdW-DF2, 0.33 (37%) in r²SCAN+rVV10, 0.18 (21%) in optB88-vdW and 0.27 (30%) in RPBE. These are too few for a pass.", "A lower arrangement may exist. A fragment that is no step's reactant has seldom had such a start.", "Of 161 random states and tops on covered faces, a search twice as long from another seed found one lower by over 0.1 eV for 29 (18%), by 1.12 eV at most, and only a higher one for 25. It found one for 1 of the 2 that had none.", "In 14 random cases with no spin in the narrower cells, VASP's r²SCAN+rVV10 gave the saddles' heights over their two ends within 0.008 eV of this program's on average (1.0% of their mean size), and 0.04 eV at worst."], "outcome": "On the lowest proposed path DFT couldn't converge this step's saddle, so the barrier is only an estimate, which may be too high or too low. The top is no stationary point: DFT relaxed it with its reacting coordinates held where PET-MAD's path was highest, and with springs on any other bond within the adsorbate that was about to part. ", "in_rev-vdW-DF2": {"apart": {"MoO2I2*": "Mo to 5 Mo; I to 3 Mo; I to 1 Mo; O to 2 Mo; O to 3 Mo", "H*": "H to 3 Mo"}, "at_the_top": {"bonds_to_the_slab_Å": {"Mo1–Mo(s)": [2.5, 2.6, 2.63, 3.07, 3.25], "I2–Mo(s)": [2.88, 2.91, 3.03], "I3–Mo(s)": [2.98, 2.98], "O4–Mo(s)": [2.02, 2.17], "O5–Mo(s)": [2.12, 2.13, 2.18], "H6–Mo(s)": [2.02, 2.11, 2.13]}, "own_bonds_Å": {"Mo1–I2": 2.84, "Mo1–O4": 1.98, "Mo1–O5": 2.05, "I3–H6": 1.69}, "bader_charge_e": -2.01, "bader_charges_e": {"Mo1": 0.83, "I2": -0.33, "I3": -0.11, "O4": -1.05, "O5": -1.11, "H6": -0.25}, "work_function_eV": {"the_layer_alone": 5.1, "with_it": 4.49}, "wavenumbers_cm-1": "406i 99i 54 80 89 95 109 141 156 186 238 268 386 424 440 481 510 1578", "to_the_nearest_spectators_Å": ["O4–H(l) 2.61", "H6–H(l) 2.65", "O4–H(l) 2.74"]}}, "notes": ["The clean face's top is no saddle.", "Where a top lies below the reactants or the products, the barrier is only the rise to the higher of those."], "doubts": ["Some of these results are doubtful; see the notes after them."], "notes_on_the_results": {"doubts": ["On PET-MAD 24 of 56 starts of MoO2I2* broke up, so it may split where it reaches the slab, as most of those starts put it in a ready hole in the layer. Its state is only the lowest that stayed whole.", "On PET-MAD 84 of 112 starts of MoO2I2* on the clean face broke up, so it may split as it lands. Its state is only the lowest that stayed whole."]}, "run_times": ["a search for a fragment's layers with the learned potential PET-MAD (92 atoms): 1,230 s on 16 vCPUs (AMD EPYC).", "anneals by molecular dynamics, and relaxations with a learned potential, and not DFT (78 atoms): 112 s on one shared H100.", "relaxations with a learned potential, and not DFT (78 atoms): 1 s on one shared H100.", "rev-vdW-DF2 relaxation of a slab in our DFT code, 5 runs (78 atoms): 66 to 145 s each on 16 vCPUs (AMD EPYC, Intel Xeon).", "rev-vdW-DF2 single point on a slab in our DFT code, with a search for lower electronic states, 4 runs (78 to 84 atoms): 27 to 554 s each on 16 vCPUs (AMD EPYC).", "a search for a fragment's poses with the learned potential PET-MAD (71 atoms): 1,011 s on 16 vCPUs (AMD EPYC).", "a search for a step's saddles with the learned potential PET-MAD, 2 runs (72 to 84 atoms): 784 to 938 s each on 16 vCPUs (AMD EPYC).", "a search for a fragment's poses among spectators with the learned potential PET-MAD (83 atoms): 983 s on 16 vCPUs (Intel Xeon).", "rev-vdW-DF2 search for a saddle and its ends in our DFT code, with the learned potential PET-MAD choosing the steps (84 atoms): 504 s on 16 vCPUs (AMD EPYC).", "r²SCAN+rVV10 single point on a slab in our DFT code, with a search for lower electronic states, 2 runs (78 to 84 atoms): 158 to 427 s each on 16 vCPUs (AMD EPYC, Intel Xeon).", "optB88-vdW single point on a slab in our DFT code, with a search for lower electronic states, 2 runs (78 to 84 atoms): 53 to 83 s each on 16 vCPUs (AMD EPYC, Intel Xeon).", "RPBE single point on a slab in our DFT code, with a search for lower electronic states, 2 runs (78 to 84 atoms): 73 to 145 s each on 16 vCPUs (Intel Xeon).", "rev-vdW-DF2 force constants of an adsorbate by finite differences in our DFT code (84 atoms): 574 s on 16 vCPUs (AMD EPYC)."]}